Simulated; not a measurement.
{"formula": "Ag2AlF6", "space_group": "P2_1/c", "property": "surface energy and work function", "of": {"face": "(0 1 1)", "termination": "F, with AgF at 0.29 Å, F at 0.58 Å and AgF2 at 1.05 Å beneath it as cut"}, "method": {"name": "r²SCAN on a slab", "program": "dft", "known_error": "In our r²SCAN tests on four faces of Fe and Ni, work functions were 0.25 to 1.0 eV too low, and Fe's mean surface energy matched measurement; other magnets' are untested."}, "notes": ["The slab was started in the crystal's magnetic order, and no other was tried at the face.", "The surface stress is rough: in our test on one face of a metal, it went from 0.8 to 1.9 N/m with the mesh and the thickness.", "The moments are sizes, for each element's outermost atoms, however deep those lie. Each is within a sphere whose radius is about 0.4 of its atom's shortest bond, so a change in that bond at the face changes the value by that alone.", "The slab is bare and stoichiometric. A learned potential (PET-OMat) chose its cut and starting positions, from which r²SCAN relaxed it. A reconstruction may have been missed, and no other thickness was tried.", "The remaining notes are on the crystal's structure and ground state.", "Without a U, r²SCAN can turn an insulating oxide or halide with moments into a metal.", "r²SCAN can give a metal moments that are too large, or that the real one lacks, and can choose the wrong order."], "caution": "Some of these results are doubtful; see the notes after them.", "structure": {"cell": {"a": 5.518, "b": 5.588, "c": 9.699, "beta": 122.45}, "sites": [["Ag", "4e", 0.3162, 0.0843, 0.7884], ["Al", "2a", 0, 0, 0], ["F", "4e", 0.024, 0.1025, 0.1874], ["F", "4e", 0.2357, 0.7464, 0.6098], ["F", "4e", 0.3113, 0.1766, 0.053]], "relaxed_in": "r²SCAN", "starting_structure": "a calculated one from the Alexandria database", "slab": {"atoms": 54, "thickness_A": 13.8, "surface_cell": {"a": 5.52, "b": 9.92, "gamma": 91.8}}}, "values": {"surface_energy_J_per_m2": 0.23, "work_function_eV": 7.15, "tensile_surface_stress_averaged_over_directions_N_per_m": 0.1, "outer_atoms_move_out_from_slab_middle_A": {"F": -0.08}, "moment_within_spheres_of_topmost_atoms_μB": {"Ag": 0.26}, "their_moment_within_spheres_in_the_crystal_μB": {"Ag": 0.33}}, "ground_state": {"method": "r²SCAN", "program": "dft", "energy_above_hull_meV_per_atom": 42, "magnetic_order": "ferromagnetic", "kind_of_order_is_decided_in_this_method": false}, "notes_on_the_results": {"notes": ["The atoms of so soft a crystal can stay where the learned potential left them, with forces under the limit, so the outer atoms' moves are unsure.", "The cut breaks 7.3 Ag–F (2.22 to 2.44 Å) bonds per nm², besides 3.7 Ag–F (2.63 Å) contacts, for the two new faces together.", "The remaining notes are on the crystal's structure and ground state.", "The magnetic order is undecided, since the lowest states are too close to rank with confidence."]}, "run_times": {"this_property": ["The learned potential PET-OMat, first guess at the structure, which DFT may not use (18 atoms): 9 s on 4 vCPUs (Intel Xeon).", "The learned potential PET-OMat, screening and relaxations of candidate slabs, 3 runs (at most 96 atoms): from 64 s (1 face) to 7.8 min (16 faces) on 16 vCPUs, summing to 11 min.", "r²SCAN relaxation in a fixed cell, 3 runs (spin-polarised, cell with vacuum, 5 steps): from 70 s (36 atoms, 49 k-points) to 1.9 min (54 atoms, 28 k-points) on 16 vCPUs (AMD EPYC), summing to 4.6 min.", "r²SCAN single point, 6 runs (spin-polarised): from 43 s (18 atoms, 840 k-points) to 2.4 min (54 atoms, 60 k-points, cell with vacuum) on 16 vCPUs (AMD EPYC), summing to 9.7 min.", "Together these used 6.6 vCPU-hours.", "These runs were for 3 cuts of its faces together."]}}